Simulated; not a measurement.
{"formula": "CdS", "space_group": "F-43m", "property": "a dopant's or impurity's charge states, levels and formation energy", "of": {"defect": "Li on Cd's site"}, "series": ["Guests on Cd's site in CdS (F-43m)", "Li on Cd's site in different crystals"], "results": {"r²SCAN": {"method": {"name": "r²SCAN supercell at one k-point, searched from several starting structures in PBEsol, corrected for its size, and set against HSE06's band edges, with the energies of the states that are stable or nearly so from a larger supercell of 128 atoms", "program": "VASP 6.6.1 for the supercells and the alignment of the band edges, and our DFT code for the host's permittivities, gap in HSE06 and competing phases, with our own scripts for the search, the relaxations and the size correction", "known_error": "As it's run here, 23 levels of single acceptors were 0.20 eV from measured ones on average, or 48% of their mean depth, and mostly too deep. It gave no value for 1 more, which may be the harder ones. The tests of the method as it's run here weren't blind: the calculation, and our rules for which values count, were refined after results on those cases had been seen, though nothing was fitted to them. With earlier builds and no larger supercell, a blind test missed our pass mark on 15 acceptors, whose depths were 0.20 eV from measured ones on average (75% of the mean depth), and mostly too large. Formation energies were checked only for 8 interstitial 3d metals in Si, and were 0.43 eV (16%) from measured ones on average, and mostly too low.", "formation_energies": "They are VASP's, all raised by 0.06 eV, which is our DFT code's difference from it on single points at a charge of −1, each with its own elements. That is because VASP's PAW files here are lighter."}, "values": {"host_band_gap_in_HSE06_eV": 2.11, "stable_charges": [1, -1], "further_charges_may_be_stable": true, "transition_levels": [{"charges": "+1/-1", "above_valence_band_eV": 0.31, "below_conduction_band_eV": 1.8}], "formation_energy_with_fermi_level_at_valence_band_top_eV": {"+1": 0.94, "-1": 1.56}, "formation_energy_with_fermi_level_in_mid_gap_eV": 0.51, "growth_for_these_energies": {"favours_the_defect": "most", "chemical_potentials_from_elements_at_0_K_eV": {"Li": -2.27, "Cd": -1.61}, "in_equilibrium_with": ["elemental S", "solid Li₂S from the Materials Project"]}}, "bader_charges": {"method": "Bader's partition of r²SCAN's density in our DFT code, on VASP's structures and spins, in units of e. They are usually much smaller than formal charges.", "by_the_cell's_charge": {"+1": {"guest": 0.89, "atom_that_it_replaces": 0.94, "nearest_neighbours": [{"element": "S", "count": 4, "mean_charge": -0.8, "in_the_perfect_crystal": -0.94}]}, "−1": {"guest": 0.89, "atom_that_it_replaces": 0.94, "nearest_neighbours": [{"element": "S", "count": 4, "mean_charge": -1.03, "in_the_perfect_crystal": -0.94}]}}}, "second_code": {"method": "Our DFT code repeated the stable states in r²SCAN as single points on VASP's structures and spins, with its own PAW files and its own energies of the elements. It then searched each for a lower electronic state, with the spin free and the atoms held. The structures, the band edges, any change in a larger supercell and any hydrogen-like estimate are taken from the first calculation, so those aren't checked.", "levels_above_valence_band": {"(+1/−1)": {"VASP_eV": 0.31, "dft_eV": 0.32, "difference_as_percent_of_the_gap": 0.6}}, "formation_energy_from_the_elements_in_mid_gap": {"VASP_eV": -0.21, "dft_eV": -0.15, "difference_as_percent": 28.6}, "search_by_charge": {"+1": "It found no state more than 0.05 eV lower.", "−1": "It found no state more than 0.05 eV lower."}}}, "HSE06": {"method": {"name": "HSE06 supercell at one k-point, with the atoms relaxed from where r²SCAN left them after a search in PBEsol, and also from where the other hybrid did, and corrected for its size, with r²SCAN's changes of energy in a larger supercell of 128 atoms", "program": "Our DFT code, after the semilocal runs in VASP 6.6.1, with our own scripts for the search, the relaxations and the size correction", "known_error": "As it's run here, 22 levels of single acceptors were 0.12 eV from measured ones on average, or 29% of their mean depth. It gave no value for 2 more, which may be the harder ones. The tests of the method as it's run here weren't blind: the calculation, and our rules for which values count, were refined after results on those cases had been seen, though nothing was fitted to them."}, "values": {"host_band_gap_eV": 2.11, "stable_charges": [1, -1], "transition_levels": [{"charges": "+1/-1", "above_valence_band_eV": 0.42, "below_conduction_band_eV": 1.69}]}}, "DD-RSH-CAM": {"method": {"name": "DD-RSH-CAM supercell at one k-point, with the atoms relaxed from where r²SCAN left them after a search in PBEsol, and corrected for its size, with r²SCAN's changes of energy in a larger supercell of 128 atoms", "program": "Our DFT code, after the semilocal runs in VASP 6.6.1, with our own scripts for the search, the relaxations and the size correction", "known_error": "As it's run here, 20 levels of single acceptors were 0.53 eV from measured ones on average, or 122% of their mean depth, and mostly too deep. We count that as a miss. It gave no value for 4 more, which may be the harder ones. The tests of the method as it's run here weren't blind: the calculation, and our rules for which values count, were refined after results on those cases had been seen, though nothing was fitted to them."}, "values": {"host_band_gap_eV": 2.68, "stable_charges": [1, -1], "transition_levels": [{"charges": "+1/-1", "above_valence_band_eV": 0.77, "below_conduction_band_eV": 1.91}]}}}, "agreement": "The functionals r²SCAN, HSE06 and DD-RSH-CAM agree that this defect can turn positive (a donor level) or negative (an acceptor level), and that it is stable at a charge of +1 and −1. A level counts here however deep it is, and needn't dope the crystal. Further charges may be stable in r²SCAN. The one level that can be compared is (+1/−1): r²SCAN, HSE06 and DD-RSH-CAM put it 15%, 20% and 29% of the way up their gaps, and differ by 14% of the gap. These results aren't independent: the hybrids start from r²SCAN's structures and spins, or from each other's, and try no other charge, and r²SCAN takes HSE06's band edges.", "formation_energy_from_the_elements_in_mid_gap": {"about": "The guest comes from its element at 0 K, and any atom that it replaces returns to its own, so no compound limits their chemical potentials. The Fermi level is in the middle of HSE06's gap, and each method has its own lowest charge there. The elements have r²SCAN's structures and magnetic orders in each method, but for weak moments and moves worth under 0.05 eV, and any change that r²SCAN found in a larger supercell is added in each. Unless it's noted otherwise, the r²SCAN and rev-vdW-DF2 values are VASP's, shifted by our DFT code's difference from it on single points in r²SCAN. The HSE06 value comes from the same code and supercells as its levels, with no dispersion forces. The rev-vdW-DF2 value comes from single points in VASP on r²SCAN's structures and spins, at each charge within 0.5 eV of the lowest in r²SCAN. HSE06's and rev-vdW-DF2's formation energies haven't been checked against measurements.", "r²SCAN": {"program": "VASP, shifted towards our DFT code", "charge": -1, "energy_eV": -0.15}, "HSE06": {"program": "our DFT code", "charge": -1, "energy_eV": -0.07, "by_charge_with_fermi_level_at_valence_band_top_eV": {"+1": 0.14, "−1": 0.98}}, "rev-vdW-DF2": {"program": "VASP, shifted towards our DFT code", "charge": -1, "energy_eV": -0.34}, "agreement": {"on_the_sign": "too near zero to tell", "spread_eV": 0.27, "spread_as_percent_of_the_mean_size": 145}}, "explaining_quantities": {"about": "These are for the first supercell, and the charges that came out stable, except those whose energy is only an estimate. Each functional relaxes from the last one's structure, and stops once it's predicted to gain under 8 meV more (16 in r²SCAN, after its first step), so distances may be a few hundredths of an Å off its own minimum, or still the last one's. One k-point can split bonds that should be equal, by as much as 6% for a soft centre in a narrow gap, and so a splitting of that size doesn't show a real distortion. A guest's move off its site may be false too. Orbitals are Kohn–Sham ones at the supercell's one k-point, which misses the band edges, and count from that functional's own valence-band top with no correction for the cell's charge, so they aren't transition levels. The nearest atoms needn't all be bonded.", "host_band_edges_on_r²SCAN's_structure_with_the_mean_potentials_aligned": {"r²SCAN": {"valence_band_top_eV": 0.0, "conduction_band_bottom_eV": 1.53}, "HSE06": {"valence_band_top_eV": -0.39, "conduction_band_bottom_eV": 1.72}}, "host_static_permittivity_in_r²SCAN_principal_values": [9.1, 9.1, 9.1], "r²SCAN": {"moments_and_shares": "within VASP's atomic spheres", "nearest_atoms_of_the_replaced_atom_Å": {"S": [2.54, 2.54, 2.55, 2.55]}, "by_charge": {"+1": {"nearest_atoms_Å": {"S": [2.35, 2.35, 2.44, 2.47]}, "guest_off_its_site_Å": 0.54, "largest_move_of_a_host_atom_Å": 1.06, "the_cell's_moment_μB": 0, "highest_filled_orbital": {"eV": -0.06, "percent_on_the_guest": 0}, "lowest_empty_orbital": {"eV": 1.92, "percent_on_the_guest": 0}}, "-1": {"no_atom_moved_in_this_functional": true, "nearest_atoms_Å": {"S": [2.45, 2.45, 2.47, 2.48]}, "guest_off_its_site_Å": 0.06, "largest_move_of_a_host_atom_Å": 0.11, "the_cell's_moment_μB": 0, "highest_filled_orbital": {"eV": -0.01, "percent_on_the_guest": 0}, "lowest_empty_orbital": {"eV": 2.5, "percent_on_the_guest": 0}}}}, "HSE06": {"moments_and_shares": "Hirshfeld's and Voronoi's, in our DFT code", "nearest_atoms_of_the_replaced_atom_Å": {"S": [2.54, 2.54, 2.55, 2.55]}, "by_charge": {"+1": {"nearest_atoms_Å": {"S": [2.35, 2.35, 2.44, 2.48]}, "guest_off_its_site_Å": 0.53, "largest_move_of_a_host_atom_Å": 1.06, "the_cell's_moment_μB": 0, "highest_filled_orbital": {"eV": -0.09, "percent_on_the_guest": 1}, "lowest_empty_orbital": {"eV": 2.62, "percent_on_the_guest": 1}}, "-1": {"no_atom_moved_in_this_functional": true, "nearest_atoms_Å": {"S": [2.45, 2.45, 2.47, 2.48]}, "guest_off_its_site_Å": 0.06, "largest_move_of_a_host_atom_Å": 0.11, "the_cell's_moment_μB": 0, "highest_filled_orbital": {"eV": -0.03, "percent_on_the_guest": 1}, "lowest_empty_orbital": {"eV": 3.11, "percent_on_the_guest": 1}}}}, "DD-RSH-CAM": {"moments_and_shares": "Hirshfeld's and Voronoi's, in our DFT code", "nearest_atoms_of_the_replaced_atom_Å": {"S": [2.54, 2.54, 2.55, 2.55]}, "by_charge": {"+1": {"nearest_atoms_Å": {"S": [2.34, 2.34, 2.44, 2.47]}, "guest_off_its_site_Å": 0.53, "largest_move_of_a_host_atom_Å": 1.07, "the_cell's_moment_μB": 0, "highest_filled_orbital": {"eV": -0.09, "percent_on_the_guest": 1}, "lowest_empty_orbital": {"eV": 3.18, "percent_on_the_guest": 1}}, "-1": {"nearest_atoms_Å": {"S": [2.44, 2.44, 2.46, 2.46]}, "guest_off_its_site_Å": 0.05, "largest_move_of_a_host_atom_Å": 0.12, "the_cell's_moment_μB": 0, "highest_filled_orbital": {"eV": -0.04, "percent_on_the_guest": 1}, "lowest_empty_orbital": {"eV": 3.72, "percent_on_the_guest": 1}}}}}, "structure": {"host": {"relaxed_in": "r²SCAN", "relaxed_by": "our DFT code", "cell": {"a": 5.878}, "sites": [["Cd", "4a", 0, 0, 0], ["S", "4c", 0.25, 0.25, 0.25]], "starting_structure": "a measured one from the Crystallography Open Database"}, "defect_in_r²SCAN": {"supercell_vectors_Å": [[-8.816, 0.0, 8.816], [0.0, 8.816, 8.816], [-8.816, 8.816, 0.0]], "the_16_nearest_atoms_from_the_guest_by_charge_Å": {"+1": [["S", 1.5, -1.05, -1.48], ["S", -1.48, -1.05, 1.5], ["S", -0.73, 2.21, -0.72], ["S", 0.77, 2.22, 0.77], ["Cd", 0.07, -2.51, -2.92], ["Cd", -2.92, -2.51, 0.07], ["Cd", 2.94, -2.51, -0.06], ["Cd", -0.06, -2.51, 2.94], ["Cd", 2.93, 0.44, -2.91], ["Cd", -2.91, 0.44, 2.93], ["Cd", 3.13, 0.26, 3.13], ["Cd", -3.13, 0.26, -3.13], ["S", -1.48, -3.92, -1.48], ["S", 1.5, -3.92, 1.5], ["Cd", 0.16, 3.53, -2.85], ["Cd", -2.85, 3.53, 0.16]], "-1": [["S", 1.43, -1.37, -1.44], ["S", -1.44, -1.37, 1.43], ["S", -1.41, 1.47, -1.4], ["S", 1.41, 1.47, 1.41], ["Cd", 2.9, -2.84, -0.04], ["Cd", -0.04, -2.84, 2.91], ["Cd", 0.03, -2.84, -2.91], ["Cd", -2.92, -2.84, 0.04], ["Cd", -2.9, 0.11, -2.89], ["Cd", 2.9, 0.11, 2.9], ["Cd", 2.91, 0.03, -2.91], ["Cd", -2.92, 0.03, 2.9], ["Cd", -0.05, 2.96, -2.89], ["Cd", 0.04, 2.96, 2.89], ["Cd", -2.9, 2.96, -0.04], ["Cd", 2.89, 2.96, 0.04]]}}}, "notes": {"on all the methods": ["Charges from +1 to −1 were calculated, in a supercell of 54 atoms whose images lie 12.5 Å apart. There, at one mean-value k-point, away from Γ, VASP relaxed 27 defect structures with PBEsol, and then, with r²SCAN, the best at each charge that the defect held. A relaxation stops, often at its first step in the second functional, once it is predicted to gain under 4 meV more in the first or 8 meV in the second (16 after its first step), and that gain is counted. One that runs out of steps may have up to 50 meV left. The size correction (after Kumagai and Oba) uses a static permittivity of 9.1. Of the structures in PBEsol, 16 began from random distortions, at charges of +1 and −1, and twelve of these came to no usable end. Where PBEsol left other forms near the best there, the lowest few were relaxed in r²SCAN too. Last, one in PBEsol began from the best structure of a nearby charge. That stage found no clearly lower state that is counted.", "This Li has no valence electron left to give once the defect's charge is −1, so at +1 the further holes are on the host's atoms.", "Only the nearest neighbours are listed, so longer bonds may be left out.", "Every value leaves out spin–orbit coupling, which in r²SCAN narrows the host's gap by 0.02 eV (1%).", "The host was relaxed with its symmetry kept. On a coarser k-mesh that both codes took, VASP's gap with the supercell's PAW files differs from our DFT code's in HSE06 by −0.006 eV (−0.3%), and in DD-RSH-CAM by +0.008 eV (+0.3%).", "DD-RSH-CAM's share of exact exchange comes from the electronic permittivity in r²SCAN, and wasn't made self-consistent. Fitted to the screening in the random-phase approximation on r²SCAN's bands, its inverse range is 1.23 Å⁻¹.", "The search can still miss a lower structure. In 91 settled defects of a random sample, twelve further random starting structures at each charge that they held lowered the least energy at some Fermi level by over 0.1 eV in 11, in r²SCAN's first supercell. The median of those falls was 0.4 eV (17% of the gap), and the largest 1.9 eV. Counting unstable charges too, 27 of 424 states fell by over 0.1 eV. This record's values include no such further random structures.", "To scale any error here, 0.1 eV is 4.7% of this crystal's gap in HSE06. The tests and other runs of ours that the methods' notes cite mostly used earlier builds of the programs."], "on r²SCAN": ["Aligned by the mean electrostatic potential, HSE06's valence-band top lies 0.39 eV below r²SCAN's, and its conduction-band bottom 0.19 eV above r²SCAN's, whose gap is 1.53 eV with the supercell's settings. Unless it is said below, a deep level stays put while those edges move, so its depth changes by that edge's shift.", "With r²SCAN, VASP also relaxed the states that are stable or nearly so in a larger supercell, of 128 atoms whose images lie 16.6 Å apart, and corrected them likewise. That changed their energies by −0.04 eV at +1, +0.06 eV at 0 with the hole trapped and −0.03 eV at −1. The results include those changes, while the structures are the first cell's. Any other charge takes the change of the nearest one that was repeated without a trapped carrier. Counting from the valence-band top, the first cell alone gave (+1/0) at 0.25 eV; (0/−1) at 0.35 eV.", "The level (+1/−1) takes more than one electron at once, but there the charge 0 lies 0.04 eV higher with its hole self-trapped (and its self-interaction taken out), so near that a negative U isn't shown.", "At a charge of −1, it has 4 S at 2.45 to 2.48 Å, where Cd had 4 S at 2.55 Å. At a charge of +1, it has 4 S at 2.35 to 2.47 Å, where Cd had 4 S at 2.55 Å, and lies 0.5 Å off the site, and 2 S atoms have moved 1.0 to 1.1 Å off their sites, and two S have formed a bond of 2.11 Å.", "The following capture's numbers are only for information, and aren't settled, since one of its two states is never stable. At a charge of 0 the defect can capture an electron from the conduction-band bottom, which frees 1.84 eV. The atoms then move, by 3.3 amu^½ Å in mass-weighted distance, and give 0.38 eV to phonons, so the emission peaks at 1.46 eV. That relaxation includes its change of −0.06 eV from the first supercell to the larger one in r²SCAN. Of the first supercell's 0.44 eV, 0.13 eV is the correction for the cell's size, mostly for the ions' polarisation beyond it. The motion and its forces are only those within the cell. By the forces that set off that motion, the phonons' mean energy is 22 meV, and so the Huang–Rhys factor is 17. That makes the band 0.22 eV wide at half its height in the cold, and 0.34 eV at 300 K. The two states' parabolas cross 1.4 eV up, which is the classical barrier to capture without light. Any error in HSE06's gap passes into these energies. This capture is at the level (0/−1), 0.27 eV above the valence-band top and 1.84 eV below the conduction-band bottom. That isn't among the levels above, since the state at a charge of 0 misses being stable by 0.04 eV where it comes nearest. In that state the hole traps itself. 45% of its orbital is on one S, with 8% on another S nearby. The first S's bond to Li, of 2.45 Å, lengthens by 0.47 Å, and its 3 bonds to Cd, of 2.51 Å, lengthen by 0.06 Å. The S moves 0.29 Å relative to those neighbours.", "With the Fermi level at the valence-band top, the formation energy is 1.29 eV at a charge of 0. By these runs that charge is never stable.", "With the Fermi level less than 0.55 eV below the conduction-band bottom its energy is below zero, so it would form until it had pushed the Fermi level back.", "The chemical potentials rest on energies at 0 K in r²SCAN, by our DFT code, of the elements, the host and any competing phases, each relaxed within its symmetry and searched for lower magnetic states in small cells. Those phases were picked from lists of known and predicted crystals by earlier calculations and learned potentials' estimates, so one may have been missed. Unmeasured cells that seem to be only the host with a little of the guest weren't counted."], "on HSE06": ["Our DFT code then relaxed the perfect cell and four of the defect's structures in HSE06, on the same lattice. The perfect cell's atoms hardly moved. The valence-band top is the perfect cell's highest level, moved by HSE06's step from its k-point to the true top, and the gap of 2.1 eV is HSE06's by our DFT code.", "At each structure's end our DFT code searched for a lower electronic state, with the net spin free. The atoms were held in that search, so it can miss a state that is lower only once they have moved. For the states that count it found none more than 0.03 eV lower.", "At a charge of 0 the defect was also relaxed from the structure and spin that it has in DD-RSH-CAM, which gave no clearly lower state that it holds tightly.", "With r²SCAN, VASP also relaxed the states that are stable or nearly so in a larger supercell, of 128 atoms whose images lie 16.6 Å apart, and corrected them likewise. That changed their energies by −0.04 eV at +1, +0.06 eV at 0 and −0.03 eV at −1. HSE06 wasn't run in that cell, and its energies at those charges are given the same changes. Any other charge takes the change of the nearest one that was repeated without a trapped carrier. Where its own hole is spread and not trapped, that state takes the change of the one without it.", "As the Fermi level rises through the gap, the defect's charge goes from +1 to −1. (+1/−1) lies 0.42 eV above the valence-band top and 1.69 eV below the conduction-band bottom. It takes more than one electron at once (negative U), and there the charge 0 lies 0.27 eV higher by a hydrogen-like estimate.", "Counting from the valence-band top, the study from r²SCAN's energies, in the same gap, has (+1/−1) at 0.31 eV.", "At a charge of −1, it has 4 S at 2.45 to 2.48 Å, where Cd had 4 S at 2.55 Å. At a charge of +1, it has 4 S at 2.35 to 2.48 Å, where Cd had 4 S at 2.55 Å, and lies 0.5 Å off the site, and 2 S atoms have moved 1.0 to 1.1 Å off their sites, and two S have formed a bond of 2.10 Å.", "In HSE06 some of the charge is in a band at a charge of 0, so that state is left out.", "The defect's own relaxation in HSE06 gained 0.00 eV at +1 and 0.00 eV at −1."], "on DD-RSH-CAM": ["Our DFT code then relaxed the perfect cell and three of the defect's structures in DD-RSH-CAM, on the same lattice. The perfect cell's atoms hardly moved. The valence-band top is the perfect cell's highest level, moved by DD-RSH-CAM's step from its k-point to the true top, and the gap of 2.7 eV is DD-RSH-CAM's by our DFT code. DD-RSH-CAM's share of exact exchange falls from 100% at short range to 18% at long range, which is the inverse of the crystal's electronic permittivity, and is half way between at 0.4 Å.", "At each structure's end our DFT code searched for a lower electronic state, with the net spin free. The atoms were held in that search, so it can miss a state that is lower only once they have moved. For the states that count it found none more than 0.03 eV lower.", "With r²SCAN, VASP also relaxed the states that are stable or nearly so in a larger supercell, of 128 atoms whose images lie 16.6 Å apart, and corrected them likewise. That changed their energies by −0.04 eV at +1, +0.06 eV at 0 and −0.03 eV at −1. DD-RSH-CAM wasn't run in that cell, and its energies at those charges are given the same changes. Any other charge takes the change of the nearest one that was repeated without a trapped carrier. Where its own hole is spread and not trapped, that state takes the change of the one without it.", "As the Fermi level rises through the gap, the defect's charge goes from +1 to −1. (+1/−1) lies 0.77 eV above the valence-band top and 1.91 eV below the conduction-band bottom. It takes more than one electron at once (negative U), and there the charge 0 lies 0.48 eV higher.", "Counting from the valence-band top, the study from r²SCAN's energies, in HSE06's gap of 2.1 eV, has (+1/−1) at 0.31 eV. That puts (+1/−1) 1.80 eV below HSE06's conduction-band bottom.", "At a charge of −1, it has 4 S at 2.45 Å, where Cd had 4 S at 2.55 Å. At a charge of +1, it has 4 S at 2.34 to 2.47 Å, where Cd had 4 S at 2.55 Å, and lies 0.5 Å off the site, and 2 S atoms have moved 1.0 to 1.1 Å off their sites, and two S have formed a bond of 2.09 Å.", "The defect's own relaxation in DD-RSH-CAM gained 0.01 eV at +1, 0.01 eV at 0 and 0.00 eV at −1.", "The following capture's numbers are only for information, and aren't settled, since one of its two states isn't counted as stable. At a charge of 0 the defect can capture an electron from the conduction-band bottom, which frees 2.40 eV. The atoms then move, by 3.4 amu^½ Å in mass-weighted distance, and give 0.46 eV to phonons, so the emission peaks at 1.94 eV. Of that relaxation, 0.11 eV is the correction for the cell's size, mostly for the ions' polarisation beyond it. The motion and its forces are only those within the cell. By the forces that set off that motion, the phonons' mean energy is 22 meV, and so the Huang–Rhys factor is 20. That makes the band 0.24 eV wide at half its height in the cold, and 0.37 eV at 300 K. The two states' parabolas cross 2.0 eV up, which is the classical barrier to capture without light. Any error in DD-RSH-CAM's gap passes into these energies. This capture is at the level (0/−1), 0.28 eV above the valence-band top and 2.40 eV below the conduction-band bottom. That isn't among the levels above, since the state at a charge of 0 misses being stable by 0.48 eV where it comes nearest. In that state, with one unpaired electron and 58% of the atoms' spin on one S, it has 3 S at 2.38 to 2.41 Å, where Cd had 4 S at 2.55 Å (of which 1 S is now 2.93 Å away)."]}, "run_times": ["HSE06 single point, with a search for lower states, in our DFT code (54 atoms): 239 s on 8 vCPUs (Intel Xeon).", "HSE06 relaxation, with a search for lower states, in our DFT code, 5 runs (54 atoms): 149 to 1,005 s each on 8 vCPUs (AMD EPYC, Intel Xeon).", "HSE06 band edges of the host in our DFT code (2 atoms): 5 s on 16 vCPUs (AMD EPYC).", "DD-RSH-CAM single point, with a search for lower states, in our DFT code, 2 runs (54 atoms): 117 to 272 s each on 8 vCPUs (Intel Xeon).", "DD-RSH-CAM relaxation, with a search for lower states, in our DFT code, 4 runs (54 atoms): 147 to 656 s each on 8 vCPUs (Intel Xeon).", "DD-RSH-CAM band edges of the host in our DFT code (2 atoms): 7 s on 16 vCPUs (AMD EPYC).", "HSE06 single point of a reference in our DFT code, 2 runs (1 to 2 atoms): 7 to 17 s each on 8 vCPUs (AMD EPYC).", "r²SCAN single point, with a search for lower states, in our DFT code, 3 runs (54 atoms): 61 to 187 s each on 8 vCPUs (Intel Xeon).", "r²SCAN single point of a reference in our DFT code, 2 runs (1 to 2 atoms): 3 to 5 s each on 8 vCPUs (AMD EPYC)."]}